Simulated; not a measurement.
{"series": "CH3NC* → CH2NC* + H* on δ-Ni₂Si(100)", "what_changes": "the layer that covers the face", "about": "These values are gathered from the members' own records, and the series may have further members that aren't given here. A pair of members is compared in the methods that have both. The methods disagree on it if two put it in opposite orders, each by more than any stated margin, and it's otherwise too close to tell if one is within that margin. Signs are counted likewise. A percentage is null where the mean size is within the margin. Agreement between methods doesn't show that they're right.", "quantities": [{"quantity": "the top above the reactants, in eV", "methods_and_checks": ["Plane-wave PAW DFT. rev-vdW-DF2 made the structures and vibrations, from starts that learned potentials proposed, and r²SCAN+rVV10, optB88-vdW and RPBE are single points on those structures. optB88-vdW is close kin to rev-vdW-DF2, so their agreement shows little. RPBE has no dispersion, so it binds large fragments too weakly, to the slab and to each other. A star marks what is adsorbed. Energies are electronic, with no zero-point energy unless they say so. PET-MAD ran with D3 dispersion. A covered cell keeps its whole layer, and no barrier to getting through that is counted. Against 15 barriers of small molecules on Ru, Rh, Ir and NiAl, derived from measurements (three are those of functionals that match molecular beams, one of them RPBE), the mean absolute error was 0.41 eV (46% of the mean size) in rev-vdW-DF2, 0.50 (55%) in r²SCAN+rVV10, 0.35 (39%) in optB88-vdW and 0.16 (18%) in RPBE. On average rev-vdW-DF2 put the 7 from the gas 0.56 eV (77%) too low, the 5 splittings on the surface 0.29 eV (31%) too low and the 3 recombinations 0.28 eV (22%) too high. In rev-vdW-DF2, 29 differences between them of over 0.2 eV (0.87 on average) were 58% off, and 86% had the right sign. So rev-vdW-DF2 missed our pass mark (0.2 eV and 25%, with differences under 50% off and 85% right in sign). RPBE met it. Trends between faces are barely tested. No measured case had a halogen, a precursor or a large ligand, or was on Mo or a silicide. That check is of clean faces. Among spectators only two values were checked, water's binding among O on Ru and CO's barrier to burning among O on Rh (with 0.44 of a layer, against the measured 0.5), and the mean absolute error was 0.18 eV (20% of the mean size) in rev-vdW-DF2, 0.33 (37%) in r²SCAN+rVV10, 0.18 (21%) in optB88-vdW and 0.27 (30%) in RPBE. These are too few for a pass."], "members": [{"member": "none", "rev-vdW-DF2": 0.99, "r²SCAN+rVV10": 1.02, "optB88-vdW": 1.05, "RPBE": 1.1}, {"member": "Si*, 16 in the cell, or 15.3 a nm²", "note": "Its own record lists doubts.", "rev-vdW-DF2": 1.17, "r²SCAN+rVV10": 1.37, "optB88-vdW": 1.1, "RPBE": 1.16}], "agreement": {"margin": 0.05, "all methods but RPBE": {"on_each_member's_sign": {"agree": 2, "disagree": 0}, "on_each_pair's_order": {"agree": 0, "disagree": 0, "too_close_to_tell": 1}}, "all methods": {"on_each_member's_sign": {"agree": 2, "disagree": 0}, "on_each_pair's_order": {"agree": 0, "disagree": 0, "too_close_to_tell": 1}}, "r²SCAN+rVV10 against rev-vdW-DF2": {"on_each_member's_sign": {"agree": 2, "disagree": 0}, "on_each_pair's_order": {"agree": 1, "disagree": 0}, "mean_difference": 0.115, "mean_absolute_difference_as_percent_of_the_mean_size": 10.6, "mean_absolute_difference_in_changes_between_members_as_percent_of_their_mean_size": 94.4}, "optB88-vdW against rev-vdW-DF2": {"on_each_member's_sign": {"agree": 2, "disagree": 0}, "on_each_pair's_order": {"agree": 0, "disagree": 0, "too_close_to_tell": 1}, "mean_difference": -0.005, "mean_absolute_difference_as_percent_of_the_mean_size": 6.0, "mean_absolute_difference_in_changes_between_members_as_percent_of_their_mean_size": 72.2}, "RPBE against rev-vdW-DF2": {"on_each_member's_sign": {"agree": 2, "disagree": 0}, "on_each_pair's_order": {"agree": 1, "disagree": 0}, "mean_difference": 0.05, "mean_absolute_difference_as_percent_of_the_mean_size": 5.6, "mean_absolute_difference_in_changes_between_members_as_percent_of_their_mean_size": 66.7}}}]}